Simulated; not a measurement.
{"formula": "Y6Co2Ge", "space_group": "Immm", "property": "magnetic ground state among collinear orders", "method": {"name": "r²SCAN", "program": "dft", "known_error": "On metals of V to Ni other than oxides and halides in our tests, it told rightly whether a magnet has a net moment or is an antiferromagnet in 82 of 96, made strong magnets' net moments 14% too large on average, and gave moments to 13 of 22 that have no magnetic order. Its competing phases and elements may have used any of our builds. Put on one zero, their energies agreed within 0.13 meV per atom in nine of ten, but about one magnetic run in fifty ended in another state."}, "notes": ["The moments are spins alone, and a site's is that within a sphere whose radius is about 0.4 of its atom's shortest bond.", "A label such as Y1 counts that element's sites, in the structure's order.", "r²SCAN puts the magnetic metals Cr, Fe and Co too low in energy beside many of their compounds, so one that has been made can seem unstable, most of all where that element is among its competing phases.", "Plain r²SCAN's moments in the antiferromagnetic metals that we tested were about right where the measured ones are large, but 1 to 2 μB too high where those are about 2 μB or less. Plain r²SCAN also gives moments, small or large, to many metals that have no magnetic order."], "caution": "Some of these results are doubtful; see the notes after them.", "values": {"magnetic_order": "antiferromagnetic", "kind_of_order_is_decided_in_this_method": true, "net_moment_μB_per_formula_unit": 0.0, "site_moments_μB": {"Y1": [0.07, -0.07], "Y3": [0.12, -0.12, 0.0], "Co1": [1.17, -1.17], "Co2": [0.89, -0.89]}, "list_of_orders": [{"order": "the ground state's order (spins opposed in none of the Co2–Co2 pairs at 2.19 Å, all of the Co1–Co2 pairs at 4.12 Å and half at 5.78 Å)", "energy_meV_per_magnetic_atom": -17.9}, {"order": "spins opposed in none of the Co2–Co2 pairs at 2.19 Å, none of the Co1–Co2 pairs at 4.12 Å and all at 5.78 Å", "energy_meV_per_magnetic_atom": -17.7}, {"order": "spins opposed in none of the Co2–Co2 pairs at 2.19 Å, all of the Co1–Co2 pairs at 4.12 Å and none at 5.78 Å", "energy_meV_per_magnetic_atom": -10.7}, {"order": "spins opposed in all of the Co2–Co2 pairs at 2.19 Å, all of the Co1–Co2 pairs at 4.12 Å and half at 5.78 Å (0.5 to 1.1 μB on Co)", "energy_meV_per_magnetic_atom": -10.1}, {"order": "parallel spins on Co1 and Co2", "energy_meV_per_magnetic_atom": 0}]}, "structure": {"cell": {"a": 9.344, "b": 9.636, "c": 9.848}, "sites": [["Y", "8l", 0, 0.3068, 0.2422], ["Y", "8m", 0.1823, 0, 0.1725], ["Y", "8n", 0.2771, 0.3227, 0], ["Co", "4g", 0, 0.1691, 0], ["Co", "4i", 0, 0, 0.3885], ["Ge", "2b", 0, 0.5, 0.5], ["Ge", "2d", 0.5, 0, 0.5]], "relaxed_in": "r²SCAN", "starting_structure": "a calculated one from the Alexandria database"}, "ground_state": {"method": "r²SCAN", "program": "dft", "energy_above_hull_meV_per_atom": 61}, "notes_on_the_results": {"notes": ["By their coarse meshes of k-points, the list's energies can be several meV off.", "Spins are parallel out to 3.26 Å, and opposed in all of the Co1–Co2 pairs at 4.16 Å and in half at 5.76 Å. The spins form alternating (110) layers, 1.1 to 4.4 Å apart.", "This is the lowest state found from 19 collinear starts. The list's distances and energies, per Co, are from rougher runs with fewer k-points, on the structure relaxed from parallel spins. With the two compared states relaxed and with the full k-points, this state lies 22 meV per Co below the state whose large Co spins are parallel. The list leaves out further states, from −10.3 up."]}}